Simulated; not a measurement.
{"formula": "Cs4SiS4", "space_group": "P4_2/nmc", "property": "effective masses", "method": {"name": "r²SCAN+rVV10 without spin–orbit coupling or phonons, as the bare bands' conductivity masses, averaged over each edge's carriers at 300 K", "program": "The DFT code and BoltzTraP2 26.3.1", "known_error": "In our tests against HSE06 with spin–orbit coupling, r²SCAN's mean masses were 8% off for the electrons of 12 semiconductors and 13% off for the holes of nine, which were mostly too light."}, "notes": ["A carrier's mass is the harmonic mean over directions.", "The distance to the next band is the least at one k-point, among the states within 0.1 eV of the edge.", "Spin–orbit coupling splits a degenerate valence top, and can make the holes' density-of-states mass lighter.", "Coordinates of k are in the reciprocal axes of the conventional cell.", "The remaining notes are on the crystal's structure and ground state.", "The gap in r²SCAN+rVV10 is typically 20 to 30% too narrow, by our tests."], "caution": "The crystal's structure or ground state is in some doubt; see the notes after the results.", "structure": {"origin_choice": 2, "cell": {"a": 9.431, "c": 7.062}, "sites": [["Cs", "8g", 0.25, 0.0331, 0.6011], ["Si", "2a", 0.75, 0.25, 0.75], ["S", "8g", 0.25, 0.5606, 0.0818]], "relaxed_in": "r²SCAN+rVV10", "starting_structure": "a calculated one from the Alexandria database"}, "values": {"electron_mass_mₑ": 0.66, "electron_masses_by_direction_mₑ": {"in the ab plane": 0.69, "along c": 0.62}, "electron_density_of_states_mass_mₑ": 1.0, "effective_density_of_conduction_states_at_300_K_per_cm3": 2.6e+19, "conduction_bottom_at": "near k = (0, 0, 0.35)", "distance_to_the_next_conduction_band_eV": 0.08, "hole_mass_mₑ": 2.3, "hole_masses_by_direction_mₑ": {"in the ab plane": 2.8, "along c": 1.8}, "hole_density_of_states_mass_mₑ": 6.3, "effective_density_of_valence_states_at_300_K_per_cm3": 3.9e+20, "valence_top_at": "Γ", "distance_to_the_next_valence_band_eV": 0.0}, "ground_state": {"method": "r²SCAN+rVV10", "program": "dft", "energy_above_hull_meV_per_atom": 16, "magnetic_order": "none"}, "notes_on_the_results": {"notes": ["Two bands meet at the valence top, to within 5 meV.", "The remaining notes are on the crystal's structure and ground state.", "The crystal lies 16 meV per atom above another structure of this formula, one built by analogy with a form of Cs₄SiSe₄, in space group P-43n."]}, "run_times": {"this_property": ["r²SCAN+rVV10 single point with band energies, 6 runs (18 atoms, 16 k-points): from 7 s (bands at 18 k-points) to 44 s (bands at 320 k-points) on 16 vCPUs (AMD EPYC), summing to 2.2 min.", "BoltzTraP2, band interpolation and Boltzmann transport (18 atoms, 8 bands, 413 irreducible k-points): 7 s on 4 vCPUs (Intel Xeon).", "Together these used 36 vCPU-minutes."]}}